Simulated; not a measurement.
{"formula": "Co3RhGa4", "space_group": "Pmmm", "property": "relaxed structure and formation energy", "method": {"name": "r²SCAN", "program": "dft", "known_error": "On magnetic metals in our tests, it missed measured formation enthalpies by 0.08 eV per atom and volumes by 2% on average. Its competing phases and elements may have used any of our builds. Put on one zero, their energies agreed within 0.13 meV per atom in nine of ten, but about one magnetic run in fifty ended in another state."}, "notes": ["A learned potential took the relaxation's first steps, and DFT finished it. No distortion of lower symmetry was looked for, except any that an order of spins or orbitals brings, so the crystal may be unstable against one.", "The hull is built from a list of measured and predicted phases of these elements, in the same method. Most of those were relaxed by a learned potential and then loosely by DFT, which in a few left the potential's cell as it was.", "In our tests the cohesive energies of 22 transition metals missed by 0.4 eV per atom on average, and a compound carries its elements' errors in proportion.", "The states at the Fermi level are averaged over about 0.1 eV.", "A label such as Co1 counts that element's sites, in the structure's order.", "The formation energy is relative to ferromagnetic fcc Co (lower in r²SCAN than its usual form), fcc Rh and α-Ga.", "Our list of phases has no other structure of this formula, so none was compared.", "r²SCAN puts the magnetic metals Cr, Fe and Co too low in energy beside many of their compounds, so one that has been made can seem unstable, most of all where that element is among its competing phases. In our tests, the formation energies of CoSb, Co₂P, Zr₂Co, HfCo₂, FeGe, FeSi and Cr₃Si lay about 0.1 to 0.2 eV per atom above measured ones, but those of Pt's alloys with Cr or Fe (CrPt₃, FePt, FePt₃ and Fe₃Pt) lay about as far below.", "r²SCAN can give a metal moments that are too large, or that the real one lacks, and can choose the wrong order."], "caution": "Some of these results are doubtful; see the notes after them.", "values": {"formation_energy_eV_per_atom": -0.309, "energy_above_hull_meV_per_atom": 15, "cohesive_energy_eV_per_atom": 4.18, "band_gap_eV": 0.0, "states_at_fermi_level_per_eV_per_atom": 0.3, "unenhanced_sommerfeld_coefficient_mJ_per_K2_per_mol_of_atoms": 0.7, "density_g_per_cm3": 9.49, "volume_Å3_per_atom": 12.21, "magnetic_order": "antiferromagnetic", "kind_of_order_is_decided_in_this_method": true, "net_moment_μB_per_formula_unit": 0.0, "dimensions_of_bonding": 3, "is_polar": false, "nearest_neighbours_Å": {"Co–Ga": 2.44, "Rh–Ga": 2.51}, "neighbours": {"Co1": "8 Ga (4 at 2.44 and 4 at 2.51 Å) and 6 Co (4 at 2.87 and 2 at 2.92 Å)", "Co2": "8 Ga (2 at 2.49, 4 at 2.52 and 2 at 2.53 Å), 4 Co (2 at 2.87 and 2 at 2.92 Å) and 2 Rh at 2.91 Å", "Rh": "8 Ga (4 at 2.51 and 4 at 2.58 Å), 4 Co at 2.91 Å and 2 Rh at 2.92 Å", "Ga1": "8 Co (4 at 2.49 and 4 at 2.51 Å) and 6 Ga (4 at 2.83 and 2 at 2.92 Å)", "Ga2": "4 Rh at 2.51 Å, 4 Co at 2.53 Å and 6 Ga (2 at 2.92 and 4 at 2.95 Å)", "Ga3": "6 Co (2 at 2.44 and 4 at 2.52 Å), 2 Rh at 2.58 Å and 6 Ga (2 at 2.83, 2 at 2.92 and 2 at 2.95 Å)"}, "lowest_mixture_of_other_formulas": [{"formula": "CoGa", "space_group": "Pm-3m", "share_of_atoms": 0.75, "formation_energy_eV_per_atom": -0.189, "structure_is_from": "the Materials Project"}, {"formula": "RhGa", "space_group": "Pm-3m", "share_of_atoms": 0.25, "formation_energy_eV_per_atom": -0.727, "structure_is_from": "the Materials Project"}], "energy_above_that_mixture_meV_per_atom": 15}, "structure": {"cell": {"a": 2.922, "b": 4.093, "c": 8.169}, "sites": [["Co", "1a", 0, 0, 0], ["Co", "2r", 0, 0.5, 0.2466], ["Rh", "1c", 0, 0, 0.5], ["Ga", "1f", 0.5, 0.5, 0], ["Ga", "1h", 0.5, 0.5, 0.5], ["Ga", "2s", 0.5, 0, 0.2398]], "relaxed_in": "r²SCAN", "before_relaxation": {"source": "a calculated one from the Alexandria database", "space_group": "Pmmm", "cell": {"a": 2.956, "b": 4.122, "c": 8.22}, "sites": [["Co", "1a", 0, 0, 0], ["Co", "2r", 0, 0.5, 0.2459], ["Rh", "1c", 0, 0, 0.5], ["Ga", "1f", 0.5, 0.5, 0], ["Ga", "1h", 0.5, 0.5, 0.5], ["Ga", "2s", 0.5, 0, 0.2392]]}}, "notes_on_the_results": {"notes": ["The relaxed crystal is itself among the listed phases, one from Alexandria.", "In its magnetic order, a distortion strains the crystal by up to 1.2% and shifts atoms by up to 0.02 Å, which is averaged out in the structure that is given.", "Its electrons could fill whole bands, but these overlap the next by at least 1.12 eV."]}, "run_times": {"relaxation_and_ground_state": ["The learned potential PET-OMat, first guess at the structure, which DFT may not use (8 atoms): 10 s on 4 vCPUs (AMD EPYC).", "r²SCAN single point, 7 runs (8 atoms): from 12 s (448 k-points, light settings) to 34 s (448 k-points, spin-polarised, light settings) on 4 vCPUs (AMD EPYC), summing to 2.5 min.", "r²SCAN single point, 15 runs (spin-polarised): from 12 s (16 atoms, 240 k-points, light settings) to 44 s (16 atoms, 432 k-points) on 16 vCPUs, summing to 5.3 min.", "r²SCAN relaxation, 5 runs (spin-polarised): from 20 s (8 atoms, 378 k-points, 6 steps) to 57 s (16 atoms, 432 k-points, 4 steps) on 16 vCPUs (AMD EPYC), summing to 3.1 min.", "r²SCAN single point, 2 runs (16 atoms, 240 k-points, spin-polarised, light settings): 29 to 53 s each on 16 vCPUs (AMD EPYC).", "r²SCAN single point with band energies (16 atoms, 432 k-points, bands at 290 k-points, spin-polarised): 57 s on 16 vCPUs (AMD EPYC).", "Together these used 3.0 vCPU-hours."]}}